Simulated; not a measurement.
{"formula": "V2NiGe", "space_group": "P4/mmm", "property": "optical response and colour of a metal", "method": {"name": "r²SCAN", "program": "dft", "known_error": "In our tests on 21 metals, its reflectance near 633 nm missed the measured one by 4 percentage points in the median, but by 19 to 28 in copper, TiN and AuAl₂, and in an earlier test by 38 in VN."}, "notes": ["The spectrum is that of independent particles, without local fields or spin–orbit coupling. The free electrons' damping isn't calculated, but taken as 0.1 eV. The transitions between bands are smeared by 0.1 eV, and their lifetimes, which would smooth peaks and dips, are left out.", "A reflectance is a flat surface's at normal incidence, and the colour is that of its mirror reflection in daylight. They and ε are means over polarisations. The film is free-standing and has that mean ε, and the sunlight is AM1.5G. The sphere is far smaller than the wavelength, and a value for a range is a mean over photon energy.", "These are the figures of the magnetic order that is given, and can change much with that order. The plasma energy and colour can be far off if the moments are false.", "The lowest plasmon is taken as the first energy at which ε₁ rises through zero with an ε₂ under 2, or under 5 if that zero is sharp. The strongest peak of energy loss can lie far higher. Over 8 eV ε₁ often grazes zero, so the plasmon can be many eV wide, and another zero could have counted. Its energy hasn't been tested against measurement.", "The remaining notes are on the crystal's structure and ground state.", "r²SCAN can give a metal moments that are too large, or that the real one lacks, and can choose the wrong order."], "structure": {"cell": {"a": 3.573, "c": 4.003}, "sites": [["V", "2e", 0, 0.5, 0.5], ["Ni", "1a", 0, 0, 0], ["Ge", "1c", 0.5, 0.5, 0]], "relaxed_in": "r²SCAN", "starting_structure": "a calculated one from the Alexandria database"}, "values": {"unscreened_plasma_energy_of_free_electrons_eV": 3.93, "least_unscreened_plasma_energy_over_polarisations_eV": 2.64, "polarisation_of_plasmon_and_onset": "across c", "lowest_plasmon_eV": 19.04, "interband_onset_eV": null, "reflectance_percent": {"450 nm": 50, "550 nm": 53, "633 nm": 58, "650 nm": 58}, "permittivity_at_633_nm": {"ε1": 0.36, "ε2": 27}, "interband_ε2": {"0.5 eV": 46, "0.75 eV": 36, "1 eV": 31, "1.25 eV": 28, "1.5 eV": 27, "2 eV": 26, "3 eV": 16, "5 eV": 11}, "colour_CIELAB": {"L*": 78, "a*": 3, "b*": 3, "C*": 4}, "sunlight_absorbed_by_an_opaque_piece_percent": 43, "daylight_through_a_10_nm_film_percent": 21, "width_of_hyperbolic_range_eV": 0.0, "absorption_of_a_small_sphere_in_water_um2_per_um3": {"400 to 700 nm": 13, "700 to 1350 nm": 4.4}, "mean_interband_ε2_from_800_to_2500_nm": 32}, "ground_state": {"method": "r²SCAN", "program": "dft", "energy_above_hull_meV_per_atom": 16, "magnetic_order": "antiferromagnetic"}, "notes_on_the_results": {"notes": ["The free electrons' plasma energy is 3.93 eV (4.4 across c and 2.6 along c). The plasmon is given for light polarised across c, where the crystal conducts best. That polarisation's ε₁ first rises through zero at 0.88 eV, but with an ε₂ of 35 that is too damped to count as a plasmon. The lowest zero that is sharp, or has little loss, is the plasmon at 19.04 eV.", "For light polarised across c, the ε₂ of the transitions between bands is already over 1 at 0.3 eV, the lowest energy that is looked at, so no onset is given. A clear window, in which it stays under 1 just above the plasmon, is looked for only where the plasmon lies under 5 eV.", "At 633 nm, by axis, ε is 1.4 + 30i across c and −1.8 + 20i along c. Depending on the polarisation, it reflects 59% across c and 55% along c, a contrast of 4 points.", "The absorption of a small sphere of it in water has no strong, clear peak between 0.5 and 5 eV, but rises to 43 μm² per μm³ by 5 eV. The sphere's plasmon needs ε₁ near −3.5 and a small ε₂.", "From 4.18 eV to 5.45 eV, ε₁ is negative for one polarisation and positive for another, and that is the widest of several such stretches. But to count as hyperbolic it has to be larger in size than ε₂ in both, and no such range is 0.05 eV wide. Within that stretch it comes nearest at 5.33 eV, where ε is −3.5 + 12i across c and 4.4 + 14i along c."]}, "run_times": {"this_property": ["r²SCAN single point with independent-particle optics (8 atoms, 2,028 k-points, 1,014-point k-mesh for the optics, 123 bands, k·p interpolation between the k-points, spin-polarised): 1.7 min on 16 vCPUs (AMD EPYC)."]}}